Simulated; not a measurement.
{"material": "amorphous La₀.₉Si₀.₁O₁.₁₃N₀.₂₈ on GaN", "family": "amorphous insulators on GaN and silicon carbide", "design": {"channel": "GaN", "host": "La", "guest": "Si", "share": 0.1, "nitrogen": 0.2}, "what": "one cell of amorphous La₀.₉Si₀.₁O₁.₁₃N₀.₂₈", "formula": "La35N11O44Si4", "method": "Quenched from the melt with the learned potential PET-MAD, which also gave the vibrations, and relaxed with its cell in r²SCAN (our DFT code). The gap with vibrations is from one snapshot, so its difference from the gap at rest is noisy. A gap is at Γ. It passes over one filled level for every 20 anions, and up to as many empty ones that are spread over fewer than ten atoms. The optical permittivity is from r²SCAN in VASP.", "check_against_measurements": {"summary": "Barriers for holes were compared with 18 photoemission values from three groups, mostly of simple oxides on GaN. A change of insulator within one group's values was 0.63 eV off, against 1.03 eV for predicting no change, but among the metal oxides alone it was hardly better than predicting no change. Barriers for electrons failed the same check (1.6 eV off, no better than no change), and oxynitrides, the interface's own dipole and the other properties are unchecked.", "properties": {"barrier for holes": {"bar": "missed, with an error in a change of 0.63 eV, where 0.5 was allowed and predicting no change gives 1.03", "least_change_taken_as_resolved": "0.65 eV"}}, "failed": {"barrier for electrons": "an error in a change of 1.63 eV, against a bar of 0.50 and 1.60 for predicting no change"}}, "known_limit": "Against 12 measured cases on GaN and SiC, ten of this method's conduction edges were within about 0.8 eV, as often high as low. MgO's was about 3 eV too low, and that of an oxide of Al and Ti 1.5 eV too high. So a change in the barrier for electrons between insulators was no better than predicting none.", "caveats": ["By our own rule, a cell is partly crystallised if its cations' strongest Bragg peak is over half a perfect crystal's. Glassy ones have 0.15 to 0.4 of it, and some lie between.", "The hybrid's gaps of these glasses can miss those of real films by about 2 eV either way. Silica's is 9.9 eV against a measured 8.9 (Afanas'ev and Stesmans, 2000), and MgO's barriers on GaN are 2.3 eV for holes and 0.1 for electrons, against a measured 1.2 and 2.8 (Supardan and colleagues, 2019)."], "quench_ps": 13.8, "partly_crystallised": false, "density_g_cm3": 5.759, "optical_permittivity_zz": 4.655, "gap_ev": {"r2scan": 2.459, "hse06": 3.216, "dielectric_dependent_pbe0": 3.687, "dielectric_dependent_pbe0_with_vibrations": 3.548}, "cations": {"La": {"anions_around": 5.971, "median_bond_angstrom": 2.504}, "Si": {"anions_around": 4.0, "median_bond_angstrom": 1.641}}, "largest_force_left_ev_angstrom": 0.026, "structure_from_learned_potential": {"lattice_angstrom": [[11.86, 0.0, 0.0], [0.0, 11.86, 0.0], [0.0, 0.0, 11.86]], "sites_fractional": [["La", 0.0812, 0.4915, 0.7045], ["O", 0.1898, 0.2787, 0.0821], ["La", 0.7671, 0.0874, 0.9873], ["La", 0.5853, 0.093, 0.6403], ["O", 0.0007, 0.1615, 0.6105], ["La", 0.2575, 0.9125, 0.3902], ["La", 0.5496, 0.5771, 0.9638], ["O", 0.097, 0.0222, 0.0338], ["O", 0.2712, 0.4855, 0.7837], ["Si", 0.7462, 0.5431, 0.7927], ["O", 0.9388, 0.2305, 0.3296], ["O", 0.8175, 0.9077, 0.8945], ["O", 0.5576, 0.8515, 0.3442], ["La", 0.9667, 0.5647, 0.9591], ["O", 0.1609, 0.1395, 0.7747], ["La", 0.0514, 0.8777, 0.9047], ["O", 0.5899, 0.1729, 0.068], ["La", 0.4024, 0.2176, 0.4501], ["O", 0.5924, 0.8056, 0.9553], ["N", 0.875, 0.4694, 0.0929], ["O", 0.4477, 0.0519, 0.8275], ["La", 0.0386, 0.693, 0.2211], ["O", 0.3519, 0.7162, 0.3722], ["La", 0.0585, 0.2105, 0.9552], ["La", 0.4814, 0.7614, 0.5315], ["La", 0.556, 0.0311, 0.2358], ["O", 0.2661, 0.0903, 0.5224], ["La", 0.2547, 0.4706, 0.9946], ["N", 0.6271, 0.5964, 0.4232], ["N", 0.4537, 0.3993, 0.9965], ["O", 0.626, 0.6447, 0.1278], ["La", 0.7525, 0.8388, 0.3704], ["N", 0.7237, 0.3819, 0.5656], ["N", 0.7539, 0.971, 0.1638], ["La", 0.5249, 0.2385, 0.885], ["O", 0.9115, 0.1851, 0.0787], ["N", 0.0915, 0.6763, 0.7493], ["N", 0.5728, 0.1294, 0.4332], ["Si", 0.554, 0.4894, 0.3642], ["La", 0.8212, 0.2882, 0.7101], ["O", 0.9392, 0.5287, 0.3495], ["O", 0.4732, 0.4107, 0.4475], ["La", 0.4958, 0.3247, 0.1674], ["O", 0.6383, 0.395, 0.2997], ["O", 0.0735, 0.3984, 0.8824], ["La", 0.9433, 0.0559, 0.233], ["O", 0.3951, 0.1804, 0.252], ["O", 0.0995, 0.8179, 0.3645], ["La", 0.7693, 0.7987, 0.0606], ["O", 0.3993, 0.5944, 0.5892], ["O", 0.2355, 0.3497, 0.5511], ["O", 0.9752, 0.4094, 0.5353], ["La", 0.0171, 0.3728, 0.1842], ["N", 0.1146, 0.5439, 0.113], ["O", 0.978, 0.7568, 0.0401], ["O", 0.7581, 0.6332, 0.8949], ["O", 0.9431, 0.1152, 0.8141], ["La", 0.303, 0.686, 0.763], ["O", 0.6925, 0.1775, 0.8142], ["La", 0.86, 0.976, 0.5924], ["O", 0.6707, 0.9123, 0.6096], ["N", 0.3938, 0.9279, 0.1543], ["O", 0.684, 0.615, 0.6909], ["N", 0.2751, 0.835, 0.5733], ["La", 0.3005, 0.5333, 0.4323], ["La", 0.2846, 0.3005, 0.7221], ["N", 0.4661, 0.2652, 0.6718], ["La", 0.6732, 0.8069, 0.7794], ["La", 0.2535, 0.0873, 0.146], ["O", 0.4762, 0.8, 0.7334], ["La", 0.743, 0.2412, 0.4198], ["O", 0.8688, 0.7718, 0.5335], ["La", 0.4187, 0.8867, 0.9522], ["La", 0.5472, 0.447, 0.6318], ["Si", 0.0351, 0.4788, 0.4343], ["O", 0.1419, 0.0763, 0.3032], ["La", 0.2953, 0.9848, 0.6976], ["O", 0.1248, 0.4068, 0.3598], ["O", 0.6594, 0.4407, 0.8227], ["O", 0.7657, 0.1446, 0.5917], ["O", 0.1059, 0.5805, 0.4961], ["O", 0.0545, 0.9607, 0.6936], ["La", 0.0742, 0.7714, 0.572], ["O", 0.4554, 0.5188, 0.2683], ["O", 0.841, 0.7265, 0.2423], ["O", 0.8689, 0.4988, 0.7511], ["La", 0.4624, 0.7327, 0.2185], ["La", 0.8016, 0.5625, 0.5297], ["La", 0.104, 0.2158, 0.4502], ["O", 0.3757, 0.6586, 0.9598], ["Si", 0.0424, 0.0957, 0.7216], ["O", 0.2444, 0.8702, 0.854], ["O", 0.8596, 0.0007, 0.4063], ["La", 0.7624, 0.5424, 0.223]]}, "structure_after_r2scan": {"lattice_angstrom": [[12.049, -0.118, 0.15], [-0.118, 11.609, -0.192], [0.15, -0.192, 12.027]], "sites_fractional": [["La", 0.0729, 0.4848, 0.7026], ["O", 0.1825, 0.284, 0.0782], ["La", 0.7624, 0.0987, 0.9937], ["La", 0.5892, 0.08, 0.6262], ["O", 0.018, 0.1456, 0.5952], ["La", 0.2602, 0.9165, 0.3808], ["La", 0.5469, 0.5786, 0.9576], ["O", 0.0961, 0.0185, 0.0316], ["O", 0.2658, 0.4797, 0.7751], ["Si", 0.7493, 0.548, 0.7957], ["O", 0.9454, 0.2241, 0.3266], ["O", 0.8085, 0.91, 0.8918], ["O", 0.5559, 0.8522, 0.3438], ["La", 0.9642, 0.5586, 0.961], ["O", 0.1549, 0.1334, 0.7718], ["La", 0.0545, 0.8698, 0.8984], ["O", 0.596, 0.1829, 0.0731], ["La", 0.4113, 0.2176, 0.4456], ["O", 0.583, 0.8013, 0.9394], ["N", 0.8778, 0.4636, 0.0965], ["O", 0.3772, 0.0835, 0.9469], ["La", 0.0345, 0.6976, 0.2174], ["O", 0.3571, 0.7158, 0.3823], ["La", 0.0597, 0.204, 0.9512], ["La", 0.4801, 0.7778, 0.5329], ["La", 0.5587, 0.0318, 0.2339], ["O", 0.2769, 0.0861, 0.5136], ["La", 0.2507, 0.4694, 0.9888], ["N", 0.641, 0.6065, 0.424], ["N", 0.4494, 0.4012, 0.0008], ["O", 0.6216, 0.6378, 0.1239], ["La", 0.7431, 0.8242, 0.3769], ["N", 0.7141, 0.3793, 0.5751], ["N", 0.7435, 0.9781, 0.1501], ["La", 0.504, 0.2242, 0.8959], ["O", 0.918, 0.1832, 0.081], ["N", 0.0939, 0.6727, 0.7507], ["N", 0.5808, 0.1277, 0.4275], ["Si", 0.5636, 0.492, 0.3785], ["La", 0.7999, 0.2832, 0.7226], ["O", 0.9469, 0.5333, 0.35], ["O", 0.4826, 0.4175, 0.4651], ["La", 0.5011, 0.3347, 0.1685], ["O", 0.6433, 0.3938, 0.3111], ["O", 0.0697, 0.3948, 0.8794], ["La", 0.9506, 0.0494, 0.2224], ["O", 0.3986, 0.1879, 0.2507], ["O", 0.1065, 0.813, 0.3682], ["La", 0.7661, 0.7983, 0.0557], ["O", 0.4156, 0.607, 0.6037], ["O", 0.2503, 0.3475, 0.5363], ["O", 0.9746, 0.4083, 0.5279], ["La", 0.0204, 0.3724, 0.184], ["N", 0.1138, 0.5492, 0.1068], ["O", 0.9718, 0.759, 0.0351], ["O", 0.765, 0.6357, 0.9009], ["O", 0.9373, 0.1343, 0.7996], ["La", 0.2932, 0.6827, 0.7607], ["O", 0.6715, 0.1548, 0.8127], ["La", 0.8698, 0.9735, 0.5732], ["O", 0.6843, 0.8989, 0.586], ["N", 0.3871, 0.9159, 0.1662], ["O", 0.6849, 0.6209, 0.7018], ["N", 0.2748, 0.8312, 0.5805], ["La", 0.3081, 0.5317, 0.4461], ["La", 0.2776, 0.2925, 0.7086], ["N", 0.4586, 0.2464, 0.6848], ["La", 0.6788, 0.8262, 0.777], ["La", 0.2651, 0.0949, 0.1261], ["O", 0.4837, 0.9055, 0.7123], ["La", 0.7508, 0.2404, 0.422], ["O", 0.8772, 0.7603, 0.5318], ["La", 0.4063, 0.8813, 0.966], ["La", 0.5451, 0.443, 0.6482], ["Si", 0.0388, 0.4809, 0.4319], ["O", 0.1466, 0.0733, 0.2931], ["La", 0.2991, 0.9844, 0.6962], ["O", 0.129, 0.4089, 0.3561], ["O", 0.665, 0.4396, 0.8248], ["O", 0.7723, 0.1417, 0.5877], ["O", 0.1125, 0.578, 0.5019], ["O", 0.0395, 0.9522, 0.6993], ["La", 0.0783, 0.7705, 0.5709], ["O", 0.463, 0.5161, 0.2884], ["O", 0.838, 0.7284, 0.2351], ["O", 0.8676, 0.4987, 0.7489], ["La", 0.4622, 0.7257, 0.226], ["La", 0.8045, 0.5612, 0.5346], ["La", 0.1096, 0.2128, 0.4362], ["O", 0.373, 0.6574, 0.9479], ["Si", 0.0385, 0.0936, 0.7153], ["O", 0.2458, 0.8652, 0.8516], ["O", 0.8624, 0.987, 0.391], ["La", 0.7609, 0.541, 0.2198]]}, "run_times": ["r²SCAN and HSE06 on the channel's crystal in our DFT code (4 atoms): 11 s on 16 vCPUs (Intel Xeon).", "melt, quench and vibrations of the glass with PET-MAD, 6 runs (94 atoms): 1,555 to 1,747 s each on 4 vCPUs (AMD EPYC).", "r²SCAN relaxation of the glass in our DFT code, 6 runs (94 atoms): 402 to 794 s each on 16 vCPUs (Intel Xeon).", "levels of the glass in our DFT code, once with HSE06 and twice with dielectric-dependent PBE0, 6 runs (94 atoms): 447 to 612 s each on 16 vCPUs (Intel Xeon).", "melt and quench of the insulator on the channel with PET-MAD, 10 runs (275 atoms): 1,205 to 2,449 s each on 16 vCPUs (AMD EPYC).", "r²SCAN relaxation of the stack in our DFT code, 10 runs (365 atoms): 648 to 1,659 s each on 16 vCPUs (Intel Xeon)."]}